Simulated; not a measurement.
{"formula": "AgInCr4S8", "space_group": "F-43m", "property": "shifts of the vibrations at Γ with pressure", "method": {"name": "harmonic modes at Γ, from force constants by displacements in r²SCAN, in cells with 2% less and more volume, with the shape and atoms relaxed, in the same magnetic order", "program": "The DFT code, with our own scripts for the modes and their slopes", "known_error": "We haven't tested a magnet's slopes against measurement, but in 14 insulators without moments, half of 62 measured slopes, all under 10 cm⁻¹ per GPa, were met within 0.4."}, "notes": ["A Grüneisen parameter is −d ln ν/d ln V, and a slope is that times the frequency over the bulk modulus, both at zero pressure and 0 K.", "In our tests, two codes' Grüneisen parameters differed by up to 0.15 for lines above 170 cm⁻¹, and mostly by up to 0.4 for those from 90 to 150, and none under 90 was compared. For a line near 90 cm⁻¹ that pressure softens fast, they were −5.9 and −4.4.", "Polar modes are taken at their transverse frequencies.", "The remaining notes are on the crystal's structure and ground state.", "r²SCAN can choose the wrong magnetic order, or give one to a crystal that really has none."], "caution": "The crystal's structure or ground state is in some doubt; see the notes after the results.", "structure": {"cell": {"a": 10.245}, "sites": [["Ag", "4a", 0, 0, 0], ["In", "4c", 0.25, 0.25, 0.25], ["Cr", "16e", 0.6291, 0.6291, 0.6291], ["S", "16e", 0.3891, 0.3891, 0.3891], ["S", "16e", 0.8606, 0.8606, 0.8606]], "relaxed_in": "r²SCAN", "starting_structure": "a calculated one from the Materials Project"}, "values": {"highest_mode_slope_cm-1_per_GPa": 6.1, "highest_mode_gruneisen_parameter": 1.4, "least_gruneisen_parameter_of_modes_from_50_cm-1": -0.3, "modes": [{"frequency_cm-1": 88, "symmetry": "T2", "allowed_in": "Raman and infrared", "gruneisen_parameter": 1.8, "slope_cm-1_per_GPa": 1.8, "kinetic_energy_and_motion": "Ag 76%"}, {"frequency_cm-1": 111, "symmetry": "T2", "allowed_in": "Raman and infrared", "gruneisen_parameter": 0.3, "slope_cm-1_per_GPa": 0.4, "kinetic_energy_and_motion": "In 57%, S 22%, Cr 20%"}, {"frequency_cm-1": 130, "symmetry": "T1", "allowed_in": "neither Raman nor infrared", "gruneisen_parameter": -0.3, "slope_cm-1_per_GPa": -0.4, "kinetic_energy_and_motion": "Cr 56%, S 44%"}, {"frequency_cm-1": 204, "symmetry": "E", "allowed_in": "Raman", "gruneisen_parameter": 0.4, "slope_cm-1_per_GPa": 0.9, "kinetic_energy_and_motion": "Cr 77%, S 23%"}, {"frequency_cm-1": 225, "symmetry": "T1", "allowed_in": "neither Raman nor infrared", "gruneisen_parameter": 1.49, "slope_cm-1_per_GPa": 3.8, "kinetic_energy_and_motion": "S 98%; stretches Cr–S"}, {"frequency_cm-1": 234, "symmetry": "T2", "allowed_in": "Raman and infrared", "gruneisen_parameter": 1.32, "slope_cm-1_per_GPa": 3.5, "kinetic_energy_and_motion": "Cr 53%, S 38%"}, {"frequency_cm-1": 245, "symmetry": "E", "allowed_in": "Raman", "gruneisen_parameter": 1.28, "slope_cm-1_per_GPa": 3.6, "kinetic_energy_and_motion": "S 100%"}, {"frequency_cm-1": 276, "symmetry": "T2", "allowed_in": "Raman and infrared", "gruneisen_parameter": 1.37, "slope_cm-1_per_GPa": 4.3, "kinetic_energy_and_motion": "S 79%, Cr 16%; stretches Cr–S"}, {"frequency_cm-1": 301, "symmetry": "T1", "allowed_in": "neither Raman nor infrared", "gruneisen_parameter": 1.34, "slope_cm-1_per_GPa": 4.6, "kinetic_energy_and_motion": "S 58%, Cr 42%; stretches Cr–S"}, {"frequency_cm-1": 301, "symmetry": "E", "allowed_in": "Raman", "gruneisen_parameter": 1.51, "slope_cm-1_per_GPa": 5.1, "kinetic_energy_and_motion": "S 77%, Cr 23%; stretches Cr–S"}, {"frequency_cm-1": 303, "symmetry": "A1", "allowed_in": "Raman", "gruneisen_parameter": 0.93, "slope_cm-1_per_GPa": 3.2, "kinetic_energy_and_motion": "Cr 86%"}, {"frequency_cm-1": 320, "symmetry": "T2", "allowed_in": "Raman and infrared", "gruneisen_parameter": 1.42, "slope_cm-1_per_GPa": 5.2, "kinetic_energy_and_motion": "S 58%, Cr 41%; stretches Cr–S"}, {"frequency_cm-1": 343, "symmetry": "T2", "allowed_in": "Raman and infrared", "gruneisen_parameter": 1.6, "slope_cm-1_per_GPa": 6.2, "kinetic_energy_and_motion": "S 89%; stretches In–S and Cr–S"}, {"frequency_cm-1": 367, "symmetry": "T2", "allowed_in": "Raman and infrared", "gruneisen_parameter": 1.4, "slope_cm-1_per_GPa": 5.8, "kinetic_energy_and_motion": "S 66%, Cr 33%; stretches Cr–S"}, {"frequency_cm-1": 375, "symmetry": "A1", "allowed_in": "Raman", "gruneisen_parameter": 1.69, "slope_cm-1_per_GPa": 7.2, "kinetic_energy_and_motion": "S 90%; stretches Cr–S"}, {"frequency_cm-1": 384, "symmetry": "A1", "allowed_in": "Raman", "gruneisen_parameter": 1.4, "slope_cm-1_per_GPa": 6.1, "kinetic_energy_and_motion": "S 96%"}], "bulk_modulus_GPa": 88}, "ground_state": {"method": "r²SCAN", "program": "dft", "energy_above_hull_meV_per_atom": 0, "magnetic_order": "ferromagnetic"}, "notes_on_the_results": {"notes": ["A separate calculation of its harmonic spectrum, by frozen waves, found no imaginary mode at its own wavevectors.", "The remaining notes are on the crystal's structure and ground state.", "The gap depends on the magnetic order: on the k-points of the final runs in r²SCAN, an order with opposed spins at +5.1 meV per Cr has a gap about 0.7 eV wider than the given order's.", "Without a U, the gap in r²SCAN of a compound with moments on an open d shell can be several times too narrow."]}, "run_times": {"this_property": ["r²SCAN relaxation in a fixed cell, 3 runs (14 atoms, 5×5×5 k-mesh, spin-polarised): from 16 s (1 step) to 22 s (4 steps) on 16 vCPUs (AMD EPYC), summing to 60 s.", "r²SCAN finite-difference Γ-point phonons with their ground state, 3 runs (14 atoms, 5×5×5 k-mesh, spin-polarised): 93 s to 2.7 min each on 16 vCPUs (Intel Xeon), summing to 6.5 min.", "Together these used 2.0 vCPU-hours."]}}